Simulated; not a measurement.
{"material": "an amorphous solid of 70.0% TeO₂, 20.0% WO₃, 10.0% La₂O₃ by moles", "nominal_atomic_percent": {"La": 5.88, "O": 67.65, "Te": 20.59, "W": 5.88}, "how_its_cells_were_made": "The learned potential PET-MAD-S 1.6 cooled 6 melts of about 102 atoms (starting temperature 2700 to 3000 K) at 60 to 67 K/ps, with its pressure corrected to DFT's, to 45% of their starting temperature, and then to 300 K in a few ps. VASP, in r²SCAN+rVV10 without spin, then relaxed each glass's atoms and volume at 0 K. Springs kept the hot anions from pairing. So fast a quench leaves more disorder than a real glass has, and the composition may really crystallise or unmix.", "cell": "Number 4 of 6. One cell's values scatter about the glass's.", "atoms_in_the_cell": {"La": 6, "O": 69, "Te": 21, "W": 6}, "structure": {"method": "A learned potential's quench, last relaxed in r²SCAN+rVV10 by our DFT code.", "cubic_cell_side_angstrom": 11.613, "positions_angstrom": {"La": [[0.8, 2.16, 8.14], [6.01, 7.1, 5.53], [5.18, 11.38, 4.42], [2.36, 5.57, 2.23], [8.53, 0.8, 2.62], [6.36, 6.13, 10.21]], "O": [[4.3, 6.88, 3.77], [2.45, 6.02, 11.16], [0.35, 3.57, 6.36], [3.67, 1.05, 2.67], [8.27, 4.49, 9.51], [4.11, 7.52, 6.97], [8.79, 9.97, 3.37], [0.87, 9.7, 4.95], [0.64, 1.78, 2.67], [5.47, 9.58, 6.14], [7.17, 4.82, 4.69], [4.77, 1.94, 5.32], [2.21, 8.12, 8.93], [2.04, 4.07, 9.19], [7.19, 6.54, 2.86], [2.84, 10.12, 6.68], [2.48, 5.35, 5.58], [9.64, 3.5, 0.0], [10.43, 1.01, 0.85], [10.68, 10.55, 6.44], [3.44, 10.27, 10.4], [10.11, 1.19, 7.65], [4.77, 0.1, 7.58], [3.75, 3.83, 3.28], [9.78, 2.97, 2.7], [1.37, 11.51, 0.84], [6.13, 3.58, 10.58], [1.08, 6.99, 3.77], [10.91, 3.72, 9.22], [0.47, 4.35, 3.81], [9.63, 4.23, 5.27], [4.52, 7.6, 10.2], [9.38, 6.59, 10.48], [10.91, 11.36, 3.61], [7.43, 0.75, 7.26], [7.29, 7.52, 7.96], [8.63, 10.68, 0.17], [0.36, 9.64, 2.25], [4.78, 5.14, 8.6], [2.73, 7.9, 1.79], [6.58, 11.01, 2.52], [0.1, 6.08, 9.81], [1.28, 7.39, 6.65], [6.77, 10.48, 8.95], [9.01, 0.81, 5.1], [0.05, 5.95, 0.97], [1.29, 0.76, 5.94], [6.83, 2.05, 3.87], [3.17, 3.01, 7.31], [5.79, 2.65, 7.91], [7.45, 2.2, 0.95], [5.25, 8.76, 1.42], [9.7, 7.85, 1.48], [0.02, 8.53, 11.2], [0.55, 1.49, 10.45], [7.16, 8.32, 11.07], [3.59, 9.88, 3.59], [4.96, 4.37, 5.59], [8.58, 7.0, 5.31], [8.27, 9.92, 6.77], [6.14, 8.84, 3.86], [4.92, 5.86, 1.07], [4.08, 1.25, 11.5], [2.56, 3.41, 0.95], [9.05, 9.42, 9.4], [0.81, 11.12, 8.27], [6.04, 10.89, 11.34], [7.53, 5.07, 0.53], [8.06, 1.67, 9.94]], "Te": [[4.1, 2.55, 1.61], [10.89, 9.38, 3.77], [3.33, 3.35, 5.24], [11.08, 3.03, 4.78], [4.25, 3.38, 8.88], [8.91, 8.44, 7.76], [2.84, 8.09, 10.75], [6.33, 5.05, 1.97], [11.51, 11.58, 11.22], [2.66, 6.62, 7.72], [4.23, 11.04, 0.32], [4.47, 9.76, 7.68], [6.5, 3.01, 5.47], [1.16, 11.57, 2.82], [9.93, 5.28, 8.99], [7.3, 9.21, 2.38], [6.21, 0.84, 8.72], [0.67, 6.02, 5.28], [1.13, 4.7, 10.68], [10.99, 2.9, 1.27], [8.81, 5.63, 4.07]], "W": [[7.82, 3.05, 11.04], [1.07, 10.74, 6.55], [9.17, 0.08, 6.68], [10.64, 7.21, 0.16], [7.55, 9.94, 10.59], [4.13, 8.38, 2.77]]}}, "density": {"method": "The volume that VASP's r²SCAN+rVV10 gave after the learned potential's quench.", "known_error": "It was 4% from the measured density (root mean square) in 45 oxide glasses and dense films.", "g_per_cm3": 6.07}, "thermal_conductivity": {"method": "Calculated by the harmonic theory of Allen and Feldman, in r²SCAN+rVV10 without spin, by our plane-wave PAW DFT code. That relaxed the cell's atoms again at its volume, to 0.003 eV/Å, and found its force constants by perturbation theory, at 500 eV and Γ. They were interpolated to 4×4×4 wavevectors, with the long-ranged forces of the Born charges. A mode's diffusivity sums its couplings to the others by the heat flux, and we gave that sum's delta function a Gaussian's standard deviation of 0.9 meV, which is four spacings of the lower half of the modes. The modes have Bose–Einstein statistics, and the structure is frozen at every temperature. Anharmonicity, the long free paths of sound waves, any electrons' heat and a film's interfaces are left out.", "known_error": "It usually reads low, and it failed its check on films. For about 55 bulk oxide glasses at room temperature, it gave a median 0.8 of the measured value, and 0.65 to 1.1 for eight in ten. About a quarter of those were measured as diffusivities, which we multiplied by our own heat capacities. For 19 oxide and nitride films the median was 0.8 too, but that range was 0.5 to 1.6, and it predicted the changes between one laboratory's films no better than assuming none. In–Zn and In–Ga–Zn oxides read 0.45 to 0.75, and no oxide of Hf or Zr could be checked. Other temperatures are nearly unchecked, and the cold values can be much lower still, as Si₃N₄'s was at 100 K.", "at_300_k_w_per_m_k": 0.502, "along_x_y_and_z_at_300_k_w_per_m_k": [0.507, 0.524, 0.476], "by_temperature_w_per_m_k": {"100 K": 0.298, "150 K": 0.379, "200 K": 0.434, "250 K": 0.474, "300 K": 0.502, "400 K": 0.539, "500 K": 0.56, "600 K": 0.572}}, "dielectric_response": {"method": "Perturbation theory in r²SCAN+rVV10 by our DFT code, on a shifted 2×2×2 mesh, with the ions' part from the harmonic modes at Γ. One soft mode can dominate that part in a cell.", "known_error": "These weren't themselves checked against measurements. In 356 oxide cells both constants were a median 2% above those of a method in VASP, whose static constant erred by about 25% against measured oxides. That one was 1.6 to 1.8 times too high for five of nine films with much La or Zr, and only 0.4 to 0.6 of the four highest measured constants, those of Nb₂O₅, SrTa₂O₆, LaLuO₃ and a bismuth borate.", "electronic_dielectric_constant": 4.4, "static_dielectric_constant": 26.3, "mean_born_charges_e": {"La": 4.51, "O": -2.15, "Te": 4.23, "W": 5.39}}, "run_times": ["r²SCAN+rVV10 relaxation, perturbation theory with a field and Allen–Feldman sums in our DFT code (102 atoms): 779 s on 16 vCPUs (AMD EPYC)."]}